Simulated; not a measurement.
{"formula": "Y2Cu(SO4)2(TeO3)2", "space_group": "P-1", "property": "phonon spectrum", "method": {"name": "harmonic phonons by finite displacements in r²SCAN", "program": "The DFT code for the forces and phonopy 4.13 for the interpolation, with our own scripts for the force constants and sums", "known_error": "In our tests of r²SCAN on magnetic insulators, mostly with a U, the highest optical frequency at Γ, without any longitudinal shift, was typically 1% from the measured one and at worst 35% (17 crystals), and the entropy, which lacks the spins' part, up to 22% too low (4)."}, "notes": ["The force constants are from frozen waves at 8 distinct wavevectors, on a superlattice that is at least 10 Å across.", "The LO–TO splitting is from Born charges and ε∞ found by perturbation theory with PBEsol+U, on the crystal as relaxed in PBEsol+U, with a U of 7 eV on Cu, so the longitudinal modes and the highest frequency are less sure than the rest.", "The optical frequencies at Γ are without the shift of the longitudinal modes.", "The sums over the modes are given whether or not the crystal survives to each temperature, and leave out anharmonicity, thermal expansion and the spins' part.", "An instability between the calculated wavevectors could be missed, as could a weak one to a uniform strain.", "The Debye temperature is that of a Debye spectrum with the same mean frequency, and can lie far from the usual one, which rests on the sound waves.", "The dispersion's lines are in the reciprocal axes of the conventional cell, and run from Γ up to the wave that doubles the primitive cell. A point with * is interpolated, which is least sure for the lowest branches, and can make a real mode imaginary. At ζ = 0 the longitudinal modes have their shift for that direction.", "Wavevectors q are in the reciprocal axes of the conventional cell.", "The values leave out spin–orbit coupling.", "The remaining notes are on the crystal's structure and ground state.", "r²SCAN can choose the wrong magnetic order, or give one to a crystal that really has none."], "caution": "The crystal's structure or ground state is in some doubt; see the notes after the results.", "values": {"has_imaginary_modes": false, "highest_frequency_cm-1": 1247, "optical_frequencies_at_gamma_cm-1": [79, 96, 102, 103, 110, 123, 131, 135, 142, 148, 160, 165, 172, 181, 184, 189, 189, 191, 195, 204, 210, 224, 224, 236, 238, 258, 274, 287, 315, 325, 371, 396, 398, 428, 431, 438, 458, 491, 494, 495, 577, 592, 597, 598, 610, 622, 658, 659, 685, 698, 747, 763, 990, 1006, 1050, 1080, 1114, 1121, 1179, 1188], "highest_longitudinal_frequency_at_gamma_cm-1": 1247, "frequencies_at_zone_boundary_cm-1": {"q = (0, 1/2, 1/2)": [40, 55, 60, 88, 90, 104, 109, 112, 123, 132, 140, 141, 152, 155, 159, 168, 172, 174, 189, 192, 194, 195, 196, 221, 224, 229, 239, 253, 258, 285, 286, 326, 329, 369, 395, 402, 429, 431, 437, 455, 490, 492, 519, 577, 592, 597, 607, 613, 624, 660, 668, 687, 699, 763, 765, 990, 1006, 1055, 1081, 1115, 1121, 1179, 1245], "q = (0, 1/2, 0)": [40, 53, 65, 76, 91, 94, 107, 118, 119, 130, 134, 143, 159, 160, 163, 175, 177, 183, 183, 192, 194, 198, 211, 214, 218, 226, 230, 237, 262, 276, 290, 330, 341, 362, 406, 414, 419, 425, 432, 479, 486, 495, 497, 585, 588, 597, 602, 623, 634, 659, 664, 695, 712, 743, 767, 997, 1004, 1080, 1085, 1116, 1122, 1167, 1206], "q = (0, 0, 1/2)": [61, 65, 67, 77, 82, 96, 107, 115, 121, 127, 128, 146, 147, 156, 158, 170, 175, 179, 184, 187, 190, 194, 216, 219, 226, 230, 233, 256, 272, 279, 290, 327, 328, 364, 411, 413, 418, 427, 428, 480, 488, 489, 498, 586, 587, 595, 598, 626, 635, 660, 664, 691, 703, 753, 772, 998, 1004, 1066, 1079, 1113, 1122, 1184, 1217], "q = (1/2, 1/2, 1/2)": [65, 74, 81, 89, 94, 107, 112, 119, 128, 134, 139, 143, 146, 148, 152, 172, 173, 179, 179, 192, 200, 211, 213, 220, 224, 228, 235, 250, 257, 276, 288, 290, 333, 358, 410, 417, 419, 432, 452, 458, 476, 495, 511, 585, 590, 595, 597, 635, 647, 660, 660, 670, 736, 751, 751, 992, 1002, 1050, 1079, 1143, 1165, 1172, 1181], "q = (1/2, 0, 0)": [72, 78, 78, 95, 102, 106, 116, 125, 128, 131, 135, 137, 140, 149, 160, 165, 179, 182, 185, 186, 202, 203, 207, 216, 222, 234, 242, 249, 252, 277, 288, 297, 330, 360, 406, 416, 417, 433, 457, 457, 476, 495, 507, 586, 589, 598, 598, 635, 651, 661, 662, 670, 732, 752, 754, 993, 1002, 1050, 1078, 1138, 1168, 1177, 1179], "q = (1/2, 0, 1/2)": [78, 79, 82, 87, 89, 94, 106, 114, 124, 132, 134, 137, 150, 151, 164, 170, 171, 175, 180, 189, 204, 206, 214, 222, 224, 233, 239, 255, 268, 272, 284, 289, 328, 388, 393, 402, 423, 431, 455, 456, 484, 492, 511, 581, 593, 595, 601, 632, 637, 654, 663, 700, 726, 743, 757, 994, 1000, 1051, 1072, 1141, 1164, 1172, 1190], "q = (1/2, 1/2, 0)": [81, 83, 84, 86, 101, 103, 105, 120, 120, 131, 134, 145, 150, 157, 161, 167, 169, 177, 183, 185, 199, 204, 212, 219, 228, 232, 240, 251, 263, 267, 290, 294, 328, 382, 393, 405, 428, 429, 456, 462, 480, 497, 500, 581, 592, 595, 597, 632, 637, 656, 667, 696, 724, 747, 753, 994, 1000, 1052, 1071, 1147, 1166, 1169, 1183]}, "dispersion_cm-1": {"(ζ, 0, 0)": {"ζ = 0": [0, 0, 0, 79, 97, 102, 103, 110, 123, 132, 135, 142, 149, 160, 165, 177, 182, 184, 189, 191, 192, 197, 204, 214, 224, 233, 236, 238, 273, 274, 313, 317, 325, 371, 396, 398, 428, 431, 458, 459, 493, 494, 504, 578, 592, 597, 598, 618, 622, 659, 666, 698, 726, 747, 763, 990, 1006, 1050, 1080, 1114, 1158, 1179, 1194], "ζ = 1/4*": [44, 48, 69, 90, 101, 101, 109, 114, 123, 130, 135, 140, 144, 153, 162, 173, 176, 183, 187, 193, 196, 199, 202, 214, 225, 233, 235, 252, 271, 277, 288, 305, 332, 368, 400, 405, 424, 432, 455, 462, 482, 494, 508, 582, 592, 596, 599, 624, 634, 661, 663, 688, 732, 745, 761, 991, 1004, 1050, 1080, 1125, 1166, 1174, 1188], "ζ = 1/2": [72, 78, 78, 95, 102, 106, 116, 125, 128, 131, 135, 137, 140, 149, 160, 165, 179, 182, 185, 186, 202, 203, 207, 216, 222, 234, 242, 249, 252, 277, 288, 297, 330, 360, 406, 416, 417, 433, 457, 457, 476, 495, 507, 586, 589, 598, 598, 635, 651, 661, 662, 670, 732, 752, 754, 993, 1002, 1050, 1078, 1138, 1168, 1177, 1179]}, "(0, ζ, 0)": {"ζ = 0": [0, 0, 0, 79, 96, 102, 107, 110, 123, 133, 135, 142, 150, 160, 167, 177, 181, 184, 189, 189, 191, 202, 204, 214, 224, 225, 236, 249, 258, 274, 292, 325, 349, 371, 398, 406, 428, 431, 438, 458, 491, 494, 499, 578, 592, 597, 603, 622, 634, 659, 662, 698, 711, 748, 763, 995, 1006, 1080, 1085, 1114, 1121, 1179, 1195], "ζ = 1/4*": [27, 34, 52, 78, 88, 96, 103, 120, 122, 131, 135, 145, 148, 162, 171, 175, 177, 186, 188, 188, 192, 200, 209, 212, 222, 223, 235, 244, 259, 276, 291, 326, 346, 366, 403, 408, 423, 428, 435, 468, 492, 492, 498, 581, 591, 596, 603, 623, 634, 659, 663, 697, 712, 745, 765, 996, 1005, 1079, 1086, 1115, 1122, 1172, 1202], "ζ = 1/2": [40, 53, 65, 76, 91, 94, 107, 118, 119, 130, 134, 143, 159, 160, 163, 175, 177, 183, 183, 192, 194, 198, 211, 214, 218, 226, 230, 237, 262, 276, 290, 330, 341, 362, 406, 414, 419, 425, 432, 479, 486, 495, 497, 585, 588, 597, 602, 623, 634, 659, 664, 695, 712, 743, 767, 997, 1004, 1080, 1085, 1116, 1122, 1167, 1206]}, "(0, 0, ζ)": {"ζ = 0": [0, 0, 0, 79, 97, 102, 106, 110, 123, 131, 135, 142, 150, 160, 167, 172, 184, 184, 189, 189, 191, 195, 204, 210, 224, 228, 236, 256, 274, 274, 293, 325, 329, 371, 398, 404, 428, 431, 444, 458, 491, 494, 502, 578, 592, 597, 598, 622, 636, 659, 659, 697, 698, 763, 764, 995, 1006, 1062, 1080, 1114, 1121, 1179, 1219], "ζ = 1/4*": [31, 39, 50, 83, 91, 96, 107, 114, 127, 130, 133, 138, 145, 158, 165, 170, 179, 184, 186, 188, 192, 195, 205, 219, 225, 227, 234, 257, 269, 280, 292, 325, 330, 367, 402, 409, 424, 429, 434, 470, 489, 494, 499, 580, 591, 596, 598, 624, 636, 658, 662, 693, 701, 756, 770, 996, 1005, 1064, 1079, 1113, 1122, 1181, 1218], "ζ = 1/2": [61, 65, 67, 77, 82, 96, 107, 115, 121, 127, 128, 146, 147, 156, 158, 170, 175, 179, 184, 187, 190, 194, 216, 219, 226, 230, 233, 256, 272, 279, 290, 327, 328, 364, 411, 413, 418, 427, 428, 480, 488, 489, 498, 586, 587, 595, 598, 626, 635, 660, 664, 691, 703, 753, 772, 998, 1004, 1066, 1079, 1113, 1122, 1184, 1217]}}, "density_of_states": {"bin_width_cm-1": 100, "percent_of_modes": [8, 25, 16, 5, 12, 7, 9, 5, 0, 2, 5, 6, 1]}, "mean_frequency_cm-1": 427, "mean_frequency_by_element_cm-1": {"Y": 177, "Cu": 206, "Te": 185, "S": 684, "O": 476}, "debye_temperature_of_the_mean_frequency_K": 819, "widest_gap_cm-1": 218, "branch_groups": [{"branches": 33, "range_cm-1": [0, 349], "kinetic_energy_percent": {"O": 52, "Y": 18, "Te": 16}}, {"branches": 10, "range_cm-1": [358, 526], "kinetic_energy_percent": {"O": 93}}, {"branches": 12, "range_cm-1": [577, 772], "kinetic_energy_percent": {"O": 85, "S": 11}}, {"branches": 2, "range_cm-1": [990, 1006], "kinetic_energy_percent": {"O": 96}}, {"branches": 2, "range_cm-1": [1050, 1090], "kinetic_energy_percent": {"O": 61, "S": 39}}, {"branches": 4, "range_cm-1": [1113, 1247], "kinetic_energy_percent": {"O": 56, "S": 44}}], "zero_point_energy_meV_per_atom": 79.4, "vibrational_free_energy_meV_per_atom": {"50 K": 79, "100 K": 77, "200 K": 68, "298 K": 51, "600 K": -34, "1000 K": -199}, "vibrational_entropy_J_per_K_mol_atoms": {"50 K": 1.5, "100 K": 5.4, "200 K": 13.2, "298 K": 19.5, "600 K": 33.6, "1000 K": 45.4}, "isochoric_heat_capacity_J_per_K_mol_atoms": {"50 K": 3.3, "100 K": 8.3, "200 K": 14.2, "298 K": 17.6, "600 K": 22.2, "1000 K": 23.8}, "isochoric_specific_heat_at_298_K_J_per_g_K": 0.471, "mean_on_site_force_constant_N_per_m": {"Y": 200, "Cu": 206, "Te": 462, "S": 1230, "O": 301}, "rms_displacement_along_one_axis_at_298_K_Å": {"Y": 0.079, "Cu": 0.085, "Te": 0.08, "S": 0.082, "O": 0.105}, "rms_displacement_along_one_axis_at_0_K_Å": {"Y": 0.037, "Cu": 0.041, "Te": 0.034, "S": 0.042, "O": 0.061}, "rms_displacement_by_axis_at_298_K_Å": {"Y": {"a": 0.079, "b": 0.077, "c": 0.082}, "Cu": {"a": 0.073, "b": 0.097, "c": 0.091}, "Te": {"a": 0.072, "b": 0.083, "c": 0.08}, "S": {"a": 0.085, "b": 0.079, "c": 0.08}, "O": {"a": 0.105, "b": 0.105, "c": 0.105}}}, "structure": {"cell": {"a": 5.162, "b": 7.847, "c": 8.132, "alpha": 62.34, "beta": 74.11, "gamma": 85.26}, "sites": [["Y", "2i", 0.0673, 0.2505, 0.5206], ["Cu", "1a", 0, 0, 0], ["Te", "2i", 0.4925, 0.7279, 0.1528], ["S", "2i", 0.2568, 0.7461, 0.7507], ["O", "2i", 0.1477, 0.5842, 0.7391], ["O", "2i", 0.1415, 0.7436, 0.937], ["O", "2i", 0.1773, 0.9212, 0.5935], ["O", "2i", 0.2528, 0.928, 0.1562], ["O", "2i", 0.2542, 0.56, 0.3885], ["O", "2i", 0.2705, 0.1864, 0.7568], ["O", "2i", 0.4473, 0.2606, 0.2861]], "relaxed_in": "r²SCAN", "starting_structure": "a measured one from the Crystallography Open Database"}, "ground_state": {"method": "r²SCAN", "program": "dft", "energy_above_hull_meV_per_atom": 0, "magnetic_order": "antiferromagnetic"}, "notes_on_the_results": {"notes": ["The zone's boundary is listed only where a wave doubles the cell. The softest mode there has 51% of its kinetic energy on Te, 22% on O, 14% on Y and 11% on Cu.", "The forces are those of its calculated antiferromagnetic order at 0 K.", "The remaining notes are on the crystal's structure and ground state.", "Without a U, the gap in r²SCAN of a compound with moments on an open d shell can be several times too narrow."]}, "run_times": {"this_property": ["r²SCAN single point, 308 runs (spin-polarised): from 54 s (42 atoms, 48 k-points) to 3.7 min (84 atoms, 24 k-points) on 16 vCPUs, summing to 11 h.", "PBEsol+U single point, 3 runs (42 atoms, spin-polarised): from 14 s (18 k-points) to 51 s (80 k-points) on 16 vCPUs (AMD EPYC), summing to 79 s.", "PBEsol+U search for the lowest filling of the orbitals (42 atoms, 8 k-points, spin-polarised, light settings): 59 s on 4 vCPUs (AMD EPYC).", "PBEsol+U relaxation (42 atoms, 18 k-points, spin-polarised, 10 steps): 49 s on 16 vCPUs (AMD EPYC).", "PBEsol+U single point with band energies, 2 runs (42 atoms, 80 k-points, spin-polarised): 59 s (bands at 45 k-points) and 84 s (bands at 87 k-points) on 16 vCPUs (AMD EPYC).", "PBEsol+U DFPT permittivity and Born charges with their ground state (42 atoms, 32 k-points, 32-point k-mesh for the field's response in a reduced basis, spin-polarised): 9.6 min on 32 vCPUs (AMD EPYC).", "phonopy, phonon spectrum and thermal properties from given force constants (21 atoms): 34 s on 4 vCPUs (Intel Xeon).", "phonopy, phonon density of states from given force constants (21 atoms): 13 s on 4 vCPUs (Intel Xeon).", "phonopy, phonon dispersion from given force constants (21 atoms): 2 s on 4 vCPUs (Intel Xeon).", "Together these used 182 vCPU-hours."]}}